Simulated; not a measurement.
{"formula": "Pb2(CO3)F2", "space_group": "Pbcn", "property": "Bader charges", "method": {"name": "r²SCAN, with Bader's analysis of the density", "program": "our DFT code", "known_error": "In our tests on over 100 crystals, our DFT code's and VASP's mean charges of an element differed by 0.01 e in the median, and by about 0.3 e at most, in perchlorates, where our DFT code's match a calculation with all the electrons."}, "notes": ["A Bader charge is not an oxidation state: in a salt it's usually smaller, and in an alloy it also counts how the atoms share the space.", "Our own script averages the atoms' charges, and gives any maximum of the density on a bond between two like atoms of a non-metal or metalloid to those atoms.", "The values leave out spin–orbit coupling.", "The remaining notes are on the crystal's structure and ground state.", "The gap in r²SCAN is typically 20 to 30% too narrow, by our tests.", "With spin–orbit coupling a gap in r²SCAN is usually too narrow, so it needn't be nearer the real one than the gap without."], "values": {"mean_charges_e": {"Pb": 1.57, "C": 2.33, "O": -1.29, "F": -0.8}, "mean_basin_volumes_Å3": {"Pb": 20.6, "C": 3.1, "O": 14.3, "F": 13.8}}, "structure": {"cell": {"a": 8.074, "b": 8.341, "c": 6.83}, "sites": [["Pb", "8d", 0.1841, 0.1581, 0.0522], ["C", "4c", 0, 0.5188, 0.25], ["O", "4c", 0, 0.6731, 0.25], ["O", "8d", 0.1302, 0.4417, 0.1943], ["F", "8d", 0.1124, 0.1123, 0.3988]], "relaxed_in": "r²SCAN", "starting_structure": "a calculated one from the Materials Project"}, "ground_state": {"method": "r²SCAN", "program": "our DFT code", "energy_above_hull_meV_per_atom": 0, "magnetic_order": "none"}, "run_times": {"this_property": ["Our DFT code, r²SCAN single point with Bader charges (32 atoms, 96 k-points): 21 s on 16 vCPUs (AMD EPYC)."]}}